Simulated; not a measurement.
{"formula": "Ba2BiCoO6", "space_group": "I4/mmm", "property": "refractive index and optical absorption", "method": {"name": "r²SCAN+U by independent particles, moved to HSE06's gap, without excitons, local fields, phonons or spin–orbit coupling", "program": "dft", "known_error": "We have no test on magnets, and in our tests on 54 other crystals with direct gaps over 1.2 eV, it missed the refractive index measured below the gap by 3% on average."}, "notes": ["In a magnet one shift for all transitions is crude, and those within an ion's own shell, which colour many such crystals, are missing. Its magnetic order, with its orbitals, has less symmetry than the given structure, and so adds to any difference between polarisations. Domains, or warmth, would average that part out. If p, d or f levels of Bi form a band edge, spin–orbit coupling mixes them, which can brighten a weak or forbidden transition, though not one that parity forbids, and can shrink the spread between polarisations.", "HSE06 can hold up moments and open a false gap in a compound that is really a metal, as many with one d electron or a mixed valence are.", "The onsets share the error of HSE06's gap. In our tests on 44 magnetic insulators of 3d metals, HSE06 missed the measured gap, mostly an edge of absorption, by 0.7 eV on average, and was usually too wide.", "The remaining notes are on the crystal's structure and ground state.", "In our tests on oxides, the gap in r²SCAN with a U missed measured ones by 0.5 eV on average, and was about as often too wide as too narrow.", "r²SCAN+U can choose the wrong magnetic order, or give one to a crystal that really has none."], "caution": "Some of these results are doubtful; see the notes after them.", "structure": {"cell": {"a": 5.92, "c": 8.066}, "sites": [["Ba", "4d", 0, 0.5, 0.25], ["Bi", "2a", 0, 0, 0], ["Co", "2b", 0, 0, 0.5], ["O", "4e", 0, 0, 0.2686], ["O", "8h", 0.249, 0.249, 0]], "relaxed_in": "r²SCAN+U (U = 2.3 eV on Co)", "starting_structure": "a calculated one from the Alexandria database"}, "values": {"refractive_index_at_long_wavelengths": 2.52, "electronic_permittivity": 6.35, "refractive_index_at_589_nm": 3.05, "refractive_index_at_589_nm_by_polarisation": {"across c": 3.04, "along c": 3.07}, "birefringence_at_long_wavelengths": 0.085, "birefringence_at_589_nm": 0.494, "abbe_number": null, "onset_of_direct_absorption_at_1_per_μm_eV": 1.53, "onset_above_band_gap_eV": 0.2, "onset_of_direct_absorption_at_10_per_μm_eV": 2.36, "direct_absorption_at_589_nm_per_μm": 6.1, "efficiency_of_an_ideal_solar_cell_0.5_μm_thick_by_direct_absorption_percent": 24.8}, "ground_state": {"method": "r²SCAN+U", "program": "dft", "energy_above_hull_meV_per_atom": 15, "magnetic_order": "antiferromagnetic", "kind_of_order_is_decided_in_this_method": false}, "notes_on_the_results": {"notes": ["Every transition is moved up by 0.68 eV, which makes the least direct gap 1.47 eV, as in HSE06. The band gap in HSE06 is 1.34 eV, and without phonons nothing is absorbed between the two.", "The transition across r²SCAN+U's least direct gap is forbidden or nearly so: its Kane energy 2|p|²/m is under 0.01 eV. The first transition at that point whose mean Kane energy is 1 eV or more lies 0.85 eV higher.", "Some polarisation reaches 1 per μm at 1.49 eV, and at 2.23 eV all of them do, a spread of 0.74 eV. By axis, it is first reached at 1.50 eV across c and 2.23 eV along c.", "Up to 8 eV, the mean ε₂, smoothed by 0.1 eV, has a peak of 7.4 at 3.0 eV.", "Light of 589 nm lies above the direct gap, so the index there is the real part of a complex one, which we haven't tested and which can change fast with the wavelength. The mean index rises by 0.4230 from 656 to 486 nm, for an Abbe number of 4.8, which doesn't count, since the crystal absorbs at or near those wavelengths.", "Sunlight (AM1.5G) offers 35.1 mA/cm² above the band gap of 1.34 eV, of which a film 500 nm thick on a mirror, with no reflection at its front, absorbs 26.1 by direct transitions. With only the radiative loss of a perfect absorber with that gap, a film's efficiency would be 24.8%.", "The order of its spins splits polarisations that the given structure makes alike, so the spread of the onsets is unsure, and the birefringence may owe something to that order.", "The remaining notes are on the crystal's structure and ground state.", "The crystal's relaxation began in space group I4/m with 10 atoms in the primitive cell, and ended within 0.03 Å of the higher symmetry of space group I4/mmm.", "In its magnetic order, a distortion strains the crystal by up to 0.2%, which is averaged out in the structure that is given."]}, "run_times": {"this_property": ["HSE06 single point with band energies (20 atoms, 30 k-points, bands at 1 k-point, spin-polarised): 38 s on 16 vCPUs (AMD EPYC).", "r²SCAN+U single point with independent-particle optics (20 atoms, 150 k-points, 75-point k-mesh for the optics, 179 bands, k·p interpolation between the k-points, spin-polarised): 82 s on 16 vCPUs (AMD EPYC).", "r²SCAN+U single point with independent-particle optics (20 atoms, 150 k-points, 1 k-point for the optics, 56 empty bands, spin-polarised): 47 s on 16 vCPUs (AMD EPYC).", "Together these used 45 vCPU-minutes."]}}